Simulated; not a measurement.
{"formula": "Zr3TaN2", "space_group": "Cmcm", "property": "relaxed structure and formation energy", "method": {"name": "r²SCAN", "program": "dft", "known_error": "On compounds other than oxides and halides in our tests, it missed measured formation enthalpies by 0.06 eV per atom and volumes by 1.6% on average. Its competing phases and elements may have used any of our builds. Put on one zero, their energies agreed within 0.13 meV per atom in nine of ten, but about one magnetic run in fifty ended in another state."}, "notes": ["A learned potential took the relaxation's first steps, and DFT finished it. No distortion of lower symmetry was looked for, except any that an order of spins or orbitals brings, so the crystal may be unstable against one.", "The values with spin–orbit coupling rest on a further run, with no atom moved. All the others leave it out.", "The hull is built from a list of measured and predicted phases of these elements, in the same method. Most of those were relaxed by a learned potential and then loosely by DFT, which in a few left the potential's cell as it was.", "In our tests the cohesive energies of 22 transition metals missed by 0.4 eV per atom on average, and a compound carries its elements' errors in proportion.", "The states at the Fermi level are averaged over about 0.1 eV.", "A label such as Zr1 counts that element's sites, in the structure's order.", "The formation energy is relative to ω-Zr (lower in r²SCAN than its usual form), bcc Ta and N₂ molecules.", "Our list of phases has no other structure of this formula, so none was compared."], "values": {"formation_energy_eV_per_atom": -1.26, "energy_above_hull_meV_per_atom": 83, "cohesive_energy_eV_per_atom": 7.03, "band_gap_eV": 0.0, "states_at_fermi_level_per_eV_per_atom": 0.37, "unenhanced_sommerfeld_coefficient_mJ_per_K2_per_mol_of_atoms": 0.87, "density_g_per_cm3": 8.7, "volume_Å3_per_atom": 15.35, "magnetic_order": "none", "formation_energy_with_spin_orbit_eV_per_atom": -1.259, "band_gap_with_spin_orbit_eV": 0.0, "states_at_fermi_level_with_spin_orbit_per_eV_per_atom": 0.37, "dimensions_of_bonding": 3, "is_polar": false, "nearest_neighbours_Å": {"Ta–N": 2.14, "Zr–N": 2.24}, "neighbours": {"Zr1": "3 N at 2.24 Å, 3 Ta (1 at 3.02 and 2 at 3.25 Å) and 8 Zr (4 at 3.13 and 4 at 3.17 Å)", "Zr2": "3 N (1 at 2.25 and 2 at 2.27 Å), 9 Zr (7 at 3.13 to 3.25 and 2 at 3.76 Å) and 4 Ta (2 at 3.14 and 2 at 3.18 Å)", "Ta": "3 N (1 at 2.14 and 2 at 2.19 Å) and 11 Zr at 3.02 to 3.25 Å", "N1": "2 Ta at 2.19 Å and 4 Zr (2 at 2.24 and 2 at 2.25 Å) [NTa₂Zr₄ octahedron, angles 86 to 94°]", "N2": "1 Ta at 2.14 Å and 5 Zr (1 at 2.24 and 4 at 2.27 Å) [NTaZr₅ octahedron]"}, "lowest_mixture_of_other_formulas": [{"formula": "Zr2N", "space_group": "P4_2/mnm", "share_of_atoms": 0.5, "formation_energy_eV_per_atom": -1.38, "structure_is_from": "the Materials Project"}, {"formula": "ZrN", "space_group": "P6_3/mmc", "share_of_atoms": 0.333, "formation_energy_eV_per_atom": -1.953, "structure_is_from": "our own calculations"}, {"formula": "Ta", "space_group": "P-42_1m", "share_of_atoms": 0.167, "formation_energy_eV_per_atom": -0.01, "lies_below_the_elements_reference": true, "structure_is_from": "the Materials Project"}], "energy_above_that_mixture_meV_per_atom": 83}, "structure": {"cell": {"a": 7.669, "b": 7.399, "c": 6.491}, "sites": [["Zr", "4c", 0, 0.2084, 0.25], ["Zr", "8e", 0.2932, 0, 0], ["Ta", "4c", 0, 0.8004, 0.25], ["N", "4a", 0, 0, 0], ["N", "4c", 0, 0.5115, 0.25]], "relaxed_in": "r²SCAN", "before_relaxation": {"source": "a calculated one from the Alexandria database", "space_group": "Cmcm", "cell": {"a": 7.711, "b": 7.448, "c": 6.515}, "sites": [["Zr", "4c", 0, 0.2093, 0.25], ["Zr", "8e", 0.2939, 0, 0], ["Ta", "4c", 0, 0.8006, 0.25], ["N", "4a", 0, 0, 0], ["N", "4c", 0, 0.5126, 0.25]]}}, "notes_on_the_results": {"notes": ["Through its 3 N, Zr1 shares an edge with 1 Ta, and corners with 10 Zr (Zr–N–Zr 88 to 180°) and 3 Ta. Through its 3 N, Zr2 shares an edge with 1 Zr, and corners with 9 Zr (Zr–N–Zr 88 to 180°) and 4 Ta. Through its 3 N, Ta shares an edge with 1 Zr, and corners with 11 Zr and 2 Ta (Ta–N–Ta 180°).", "The ZrN in the mixture lies 16 meV per atom below a measured form, which is in space group Fm-3m (COD 1538058).", "No lower state came from starting with parallel spins."]}, "run_times": {"relaxation_and_ground_state": ["The learned potential PET-MAD, first guess at the structure, which DFT may not use (12 atoms): 8 s on 4 vCPUs (Intel Xeon).", "r²SCAN single point, 4 runs (12 atoms): from 10 s (54 k-points, spin-polarised) to 23 s (192 k-points, spin-polarised, light settings) on 4 vCPUs, summing to 72 s.", "r²SCAN single point (12 atoms, 500 k-points): 9 s on 16 vCPUs (AMD EPYC).", "r²SCAN relaxation (12 atoms, 200 k-points, 5 steps): 6 s on 16 vCPUs (AMD EPYC 9R45).", "r²SCAN relaxation (12 atoms, 500 k-points, 5 steps): 4 s on one H100 GPU.", "r²SCAN single point with band energies (12 atoms, 256 k-points, bands at 222 k-points): 41 s on 4 vCPUs (Intel Xeon 6975P-C).", "r²SCAN single point with density of states (12 atoms, 108 k-points, 864-point k-mesh for the density of states): 30 s on 4 vCPUs (Intel Xeon Platinum 8488C).", "r²SCAN+SOC single point with density of states (12 atoms, 108 k-points, 864-point k-mesh for the density of states): 40 s on 16 vCPUs (AMD EPYC).", "Together these used 25 vCPU-minutes and 4 s of an H100."]}}